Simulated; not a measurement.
{"formula": "SrCa4Se5", "space_group": "C2/m", "property": "lattice thermal conductivity", "of": {"temperature_K": 600}, "method": {"name": "the phonons' Boltzmann equation with three-phonon, four-phonon and isotope scattering, and wave-like tunnelling between branches, on forces from r²SCAN+rVV10", "program": "The DFT code, phono3py 4.13 and FourPhonon 1.3, with our own scripts for the force constants", "known_error": "In our test of r²SCAN near 300 K on 44 crystals that are bonded in three dimensions, it lay typically 13% above single crystals' measured values and 50% above polycrystals', and one in ten was off by a factor of 2."}, "notes": ["Sr and Ca are ordered here on sites with like surroundings, over which a real sample may mix them at random. The conductivity is the ordered model's. Scattering by disorder is left out, so the disordered alloy's may be several times lower, above all where it mixes unlike masses.", "The conductivity is a mean over directions, for the perfect lattice as it is at 0 K, whether or not that survives to this temperature.", "The force constants were fitted to the forces in 142 randomly displaced supercells, with Born charges found by perturbation theory with r²SCAN.", "The strongest bonds set the cubic forces' share, which says little of a loosely held atom.", "The carriers' medians are weighted by the heat that each mode carries, and that of the free path needn't be the product of the other two. These medians follow whichever modes still carry the heat, so more scattering can raise them.", "Branches are counted from the lowest at each wavevector.", "The phonons' mesh has 1,050 wavevectors, and a listed mode's share of the heat is that of all its equivalent wavevectors together. The modes nearest Γ also stand for the longer waves that the mesh misses, so their shares, and those of the lowest frequencies, depend on the mesh. The four-phonon rates are sampled at random, so the lifetime and share of a mode that is scattered mostly that way can be far off.", "Tunnelling between branches is in the conductivity, and is left out of the shares of the heat and of the medians.", "An element's sites are numbered in the order in which the structure lists them.", "Wavevectors q are in the reciprocal axes of the conventional cell.", "The remaining notes are on the crystal's structure and ground state.", "The gap in r²SCAN+rVV10 is typically 20 to 30% too narrow, by our tests."], "structure": {"cell": {"a": 14.016, "b": 4.225, "c": 10.356, "beta": 119.49}, "sites": [["Sr", "2a", 0, 0, 0], ["Ca", "4i", 0.2005, 0, 0.7968], ["Ca", "4i", 0.4012, 0, 0.5994], ["Se", "2c", 0, 0, 0.5], ["Se", "4i", 0.203, 0, 0.3069], ["Se", "4i", 0.3953, 0, 0.1047]], "relaxed_in": "r²SCAN+rVV10", "starting_structure": "a calculated one from the Alexandria database"}, "values": {"conductivity_W_per_m_K": 4.2, "conductivity_by_axis_W_per_m_K": {"a": 4.1, "b": 4.8, "c": 4.1}, "principal_conductivities_W_per_m_K": [3.5, 4.3, 4.8], "isotopically_pure_conductivity_W_per_m_K": 4.3, "conductivity_in_100_nm_grains_W_per_m_K": 3.1, "conductivity_by_axis_within_one_100_nm_grain_W_per_m_K": {"a": 3.1, "b": 3.4, "c": 3.0}, "frequency_below_which_heat_is_carried_in_100_nm_grains_cm-1": {"50%": 82, "90%": 133}, "percent_of_heat_by_the_lowest_three_branches_in_100_nm_grains": 50, "lattice_thermal_diffusivity_mm2_per_s": 2.7, "isochoric_heat_capacity_MJ_per_m3_K": 1.53, "heat_carriers": {"median_free_path_nm": 16, "median_speed_km_per_s": 2.4, "median_lifetime_ps": 6.6, "percent_of_heat_capacity_that_carries_half_the_heat": 2.8}, "frequency_below_which_heat_is_carried_cm-1": {"50%": 66, "90%": 126}, "percent_of_heat_by_frequency_cm-1": {"0 to 20": 10, "20 to 40": 19, "40 to 60": 17, "60 to 80": 15, "80 to 100": 16, "100 to 120": 11, "120 to 140": 7, "140 to 160": 2, "over 160": 4}, "percent_of_heat_by_branch": {"1": 33, "2": 15, "3": 13, "4": 6, "5": 5, "6": 4, "7 to 30": 24}, "modes_that_carry_the_most_heat": [{"branch": 1, "at": "q = (0, 1/15, 0)", "equivalent_wavevectors": 2, "frequency_cm-1": 14, "speed_km_per_s": 2.6, "lifetime_ps": 370, "percent_of_heat": 3.7}, {"branch": 2, "at": "q = (1/5, 1/15, −1/7)", "equivalent_wavevectors": 4, "frequency_cm-1": 20, "speed_km_per_s": 2.6, "lifetime_ps": 170, "percent_of_heat": 2.7}, {"branch": 1, "at": "q = (1/5, 1/15, −1/7)", "equivalent_wavevectors": 4, "frequency_cm-1": 19, "speed_km_per_s": 2.5, "lifetime_ps": 180, "percent_of_heat": 2.7}, {"branch": 1, "at": "q = (1/5, 0, −1/7)", "equivalent_wavevectors": 2, "frequency_cm-1": 14, "speed_km_per_s": 2.6, "lifetime_ps": 230, "percent_of_heat": 2.1}, {"branch": 1, "at": "q = (1/5, 2/15, −1/7)", "equivalent_wavevectors": 4, "frequency_cm-1": 30, "speed_km_per_s": 2.4, "lifetime_ps": 96, "percent_of_heat": 1.1}, {"branch": 1, "at": "q = (0, 1/15, 2/7)", "equivalent_wavevectors": 4, "frequency_cm-1": 31, "speed_km_per_s": 2.5, "lifetime_ps": 73, "percent_of_heat": 0.9}, {"branch": 1, "at": "q = (0, 2/15, 0)", "equivalent_wavevectors": 2, "frequency_cm-1": 27, "speed_km_per_s": 2.6, "lifetime_ps": 120, "percent_of_heat": 0.8}, {"branch": 1, "at": "q = (2/5, 1/15, 0)", "equivalent_wavevectors": 4, "frequency_cm-1": 32, "speed_km_per_s": 2.5, "lifetime_ps": 64, "percent_of_heat": 0.8}], "heat_capacity_weighted_anharmonic_linewidth_percent_of_frequency": 2.2, "that_linewidth_without_four_phonon_scattering_percent": 1.2, "cubic_forces_at_classical_thermal_displacements_percent_of_harmonic": 25, "four_phonon_percent_of_heat_carrying_phonons_scattering": 17, "tunnelling_percent_of_conductivity": 7}, "ground_state": {"method": "r²SCAN+rVV10", "program": "dft", "energy_above_hull_meV_per_atom": 9, "magnetic_order": "none"}, "notes_on_the_results": {"notes": ["The direction of the lowest principal value lies 30° from the normal to b and c.", "The conductivity would be 25% higher without four-phonon scattering, and unchanged in the relaxation-time approximation.", "Our own correction for the longest sound waves, which phono3py's mesh samples poorly, gives 7% of the conductivity.", "The grains' walls are taken to scatter every phonon. The conductivity in grains includes 0.32 W/(m K) of tunnelling, which was calculated again with the walls' scattering added to the modes' widths. The values by axis within one grain include tunnelling.", "Tunnelling isn't calculated again for the mean values without four-phonon scattering and with one isotope of each element, but is held at 0.31 W/(m K).", "By the fitted force constants, the lowest optical mode at Γ is 81 cm⁻¹, moving the atoms mostly along b, with 57% of its kinetic energy on Se (23% on Se3 and 22% on Se1), 29% on Sr and 14% on Ca (14% on Ca2); and the lowest mode of the waves that double the cell, at q = (0, 0, 1/2), is 47 cm⁻¹, moving the atoms mostly along b, with 55% of its kinetic energy on Se (42% on Se3 and 13% on Se2), 29% on Sr and 16% on Ca (14% on Ca1). A mode can be low because its atoms are heavy, so these shares needn't show which atom is held most loosely.", "A separate calculation of its harmonic spectrum, by frozen waves, found no imaginary mode at its own wavevectors."]}, "run_times": {"this_property": ["Drawing of randomly displaced supercells: 1 s on 4 vCPUs (AMD EPYC).", "r²SCAN+rVV10 single point, 146 runs: from 6 s (30 atoms, 12 k-points) to 43 s (50 atoms, 24 k-points) on 16 vCPUs (AMD EPYC), summing to 34 min.", "r²SCAN DFPT permittivity and Born charges with their ground state (10 atoms, 36 k-points, further k-points of its own for the field's response): 21 s on 16 vCPUs (AMD EPYC).", "phono3py and FourPhonon, phonon Boltzmann transport with three-phonon scattering and randomly sampled four-phonon processes, after a fit of force constants to given forces (10 atoms, 1,050 three-phonon q-points): 7.4 min on 16 vCPUs (AMD EPYC).", "Together these used 11 vCPU-hours."]}}